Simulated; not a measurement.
{"step": "NO* → N* + O*", "face": "CoAl(110)", "about": "Part of a network of reactions for the thermal atomic layer deposition of CoAl on itself. The slab was cut from the crystal at rev-vdW-DF2's lattice (a = 2.839 Å), and is 6.2 Å thick, with its lowest 50% of atoms held and Al and Co outermost. It's the face that NiAl and RhAl have lowest in rev-vdW-DF2, and its surface energy is 5% above that of CoAl's own lowest, (210), at the middle of the film's range of chemical potentials. In rev-vdW-DF2's tests of this slab with Cl, CO and an adatom, a finer k-mesh than the energies' moved an energy of adsorption by up to 0.02 eV (0.8%), a wider cell (where the site was the same) by 0.006 eV (0.3%), and more held layers by 0.04 eV (1.9%), where the percentages are of those energies' mean size. The clean slab has no moment in rev-vdW-DF2, but r²SCAN+rVV10 has a magnetic state that is 41 meV an atom lower, which isn't used.", "method": "Plane-wave PAW DFT in our DFT code. rev-vdW-DF2 made the structures and vibrations, from starts that learned potentials proposed, and r²SCAN+rVV10, optB88-vdW and RPBE are single points on those structures. optB88-vdW is close kin to rev-vdW-DF2, so their agreement shows little, and RPBE has no dispersion, so it binds large fragments too weakly. A star marks what is adsorbed. Each fragment is alone in its cell on a clean face, where a film that grows is crowded and rough. Energies are electronic, with no zero-point energy unless they say so. The slab is Al32Co32, with its lowest 32 atoms held, in a cell of 0.91 nm² by 20 Å, with a dipole correction. Its k-mesh is 2×2 shifted for structures and 3×3 shifted for energies, which are extrapolated from a Gaussian smearing of 0.2 eV. Each energy had a search for lower electronic states. rev-vdW-DF2's also tested for a magnet, and the other methods have spin only where it found one. Wavenumbers are with the slab held still, so by the reduced mass the stretch of a bond to one of its atoms is too low, by up to about half where that atom is much the lighter. Reactants and products are each at their lowest found, and apart, from runs that aren't among those timed here. Atoms count as bonded within 1.22 times the sum of their covalent radii plus 0.1 Å, and hollows of different stacking aren't told apart.", "search": "The learned potential PET-MAD began 18 scans and 40 guesses with the bonds half made, and refined the lowest, which it also tried at 24 other places. Another learned potential climbed from 32 copies of the lowest tops. DFT tried 1 of the lowest paths, and a lower one may exist. Moves between sites and conformers are taken to be faster than the step. One calculator jumped between all these structures, which is the likely cause of any warning on its trajectory's energy.", "known_errors": ["Against 15 barriers of small molecules on Ru, Rh, Ir and NiAl, derived from measurements (three are those of functionals that match molecular beams, one of them RPBE), the mean absolute error was 0.41 eV (46% of the mean size) in rev-vdW-DF2, 0.50 (55%) in r²SCAN+rVV10, 0.35 (39%) in optB88-vdW and 0.16 (18%) in RPBE. On average rev-vdW-DF2 put the 7 from the gas 0.56 eV (77%) too low, the 5 splittings on the surface 0.29 eV (31%) too low and the 3 recombinations 0.28 eV (22%) too high. In rev-vdW-DF2, 29 differences between them of over 0.2 eV (0.87 on average) were 58% off, and 86% had the right sign. So rev-vdW-DF2 missed our pass mark (0.2 eV and 25%, with differences under 50% off and 85% right in sign). RPBE met it. Trends between faces are barely tested. No measured case had a halogen, a precursor or a large ligand, or was on Mo or a silicide.", "A random 162 steps were searched again on PET-MAD alone, about three times as hard and from another seed. In rev-vdW-DF2 its top was over 0.1 eV lower (about 14% of a typical barrier) in 24, and that much higher in 11. Only 10 of the lower ones were converged saddles that lead to the products, and those were at most 0.5 eV lower.", "As a test of the program alone, VASP made r²SCAN+rVV10 single points on the same structures for 1099 steps of smaller fragments without spin. Its barriers differed from our DFT code's by a mean 0.004 eV (0.6% of their mean size), and by at most 0.03."], "outcome": "The top is a saddle that was converged on DFT's forces, with a negative curvature along its mode. DFT relaxations from its two sides gave the structures before and after it. Those could stop at 0.05 eV/Å, so either may be a shelf and no true minimum.", "top_above_the_reactants_eV": {"rev-vdW-DF2": 0.33, "r²SCAN+rVV10": 0.27, "optB88-vdW": 0.23, "RPBE": 0.59, "range": "0.36 eV, 101% of their mean size (0.10 eV without RPBE)"}, "reaction_energy_eV": {"rev-vdW-DF2": -2.22, "r²SCAN+rVV10": -2.55, "optB88-vdW": -2.38, "RPBE": -1.73, "range": "0.82 eV, 37% of their mean size (0.33 eV without RPBE)", "signs": "agree"}, "rates": {"about": "By transition-state theory, at kT/h over the highest in free energy of the top and the two sides, with no tunnelling, diffusion or count of equivalent paths. Where two fragments meet, a constant is per site, and is to be multiplied by both coverages. The adsorbate's atoms vibrate harmonically on a rigid slab, with imaginary modes and those under 50 cm⁻¹ raised to that, which understates the entropy of what is loosely bound.", "°C": [200, 300, 400], "forward": {"rev-vdW-DF2_zero_point_change_to_the_top_eV": -0.05, "rev-vdW-DF2_prefactor_over_the_top_at_300_°C_per_s": "1.9e+12", "log10_rate_constant_per_s": {"rev-vdW-DF2": [9.3, 9.9, 10.3], "r²SCAN+rVV10": [10.0, 10.4, 10.7], "optB88-vdW": [10.3, 10.7, 11.0], "RPBE": [6.5, 7.6, 8.3], "range": [3.8, 3.1, 2.7], "range_without_RPBE": [1.0, 0.8, 0.7]}}, "backward": {"rev-vdW-DF2_zero_point_change_to_the_top_eV": -0.05, "rev-vdW-DF2_prefactor_over_the_top_at_300_°C_per_s": "1.1e+13", "log10_rate_constant_per_s": {"rev-vdW-DF2": [-13.6, -8.9, -5.6], "r²SCAN+rVV10": [-16.5, -11.3, -7.6], "optB88-vdW": [-14.4, -9.5, -6.1], "RPBE": [-11.2, -6.9, -3.9], "range": [5.3, 4.4, 3.7], "range_without_RPBE": [2.9, 2.4, 2.0]}}}, "in_rev-vdW-DF2": {"apart": {"NO*": "N to 2 Co", "N*": "N to 3 Al and 2 Co", "O*": "O to 2 Al and 1 Co"}, "along_the_path": {"before": {"eV_against_the_top_on_the_structures_mesh": -0.18, "parting_N1–O2_Å": 1.41, "bonded": "N to 1 Al and 2 Co; O to 1 Al and 1 Co"}, "top": {"eV_against_the_top_on_the_structures_mesh": 0.0, "parting_N1–O2_Å": 1.68, "bonded": "N to 1 Al and 2 Co; O to 1 Al and 1 Co"}, "after": {"eV_against_the_top_on_the_structures_mesh": -2.64, "parting_N1–O2_Å": 3.04, "bonded": "N to 3 Al and 2 Co; O to 2 Al and 1 Co"}}, "at_the_top": {"bonds_to_the_slab_Å": {"N1–Co(s)": [1.76, 1.89], "N1–Al(s)": [2.04], "O2–Al(s)": [1.85], "O2–Co(s)": [1.96]}, "own_bonds_Å": {"N1–O2": 1.68}, "bader_charge_e": -1.82, "bader_charges_e": {"N1": -0.87, "O2": -0.95}, "work_function_eV": {"clean": 5.0, "with_it": 5.22}, "d_band_centre_of_the_bonded_atoms_when_clean_eV": -0.72, "largest_move_of_a_slab_atom_Å": 0.19, "wavenumbers_cm-1": "397i 254 341 398 487 525", "structure_Å": "N1 0.00 0.00 0.98; O2 0.56 -1.54 1.36; Al(s) -1.58 0.95 0.10; Co(s) 0.99 0.91 -0.17; Co(s) -0.66 -1.35 -0.16; Al(s) 1.95 -1.51 0.13"}}, "run_times": ["a search for a fragment's poses with the learned potential PET-MAD (66 atoms): 189 s on 16 vCPUs (AMD EPYC).", "a search for a step's saddles with the learned potential PET-MAD (66 atoms): 703 s on 16 vCPUs (AMD EPYC).", "rev-vdW-DF2 search for a saddle and its ends in our DFT code, with the learned potential PET-MAD choosing the steps (66 atoms): 335 s on 16 vCPUs (AMD EPYC).", "rev-vdW-DF2 relaxation of a slab in our DFT code (64 atoms): 17 s on 16 vCPUs (AMD EPYC).", "rev-vdW-DF2 single point on a slab in our DFT code, with a search for lower electronic states, 3 runs (64 to 66 atoms): 13 to 397 s each on 16 vCPUs (AMD EPYC).", "r²SCAN+rVV10 single point on a slab in our DFT code, with a search for lower electronic states, 2 runs (64 to 66 atoms): 79 to 90 s each on 16 vCPUs (AMD EPYC).", "optB88-vdW single point on a slab in our DFT code, with a search for lower electronic states, 2 runs (64 to 66 atoms): 28 to 32 s each on 16 vCPUs (AMD EPYC).", "RPBE single point on a slab in our DFT code, with a search for lower electronic states, 2 runs (64 to 66 atoms): 27 to 33 s each on 16 vCPUs (AMD EPYC).", "searches for saddles and their ends with a learned potential, and not DFT (66 atoms): 15 s on one shared H100.", "rev-vdW-DF2 force constants of an adsorbate by finite differences in our DFT code (66 atoms): 118 s on 16 vCPUs (AMD EPYC)."]}